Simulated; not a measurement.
{"formula": "EuPd2Sn2", "space_group": "P4/nmm", "property": "magnetic moments under pressure", "method": {"name": "r²SCAN, from cells of slightly less and more volume with the shape and atoms relaxed, at 0 K", "program": "dft", "known_error": "In our tests of r²SCAN on three strongly magnetic metals, the net moment's fall with pressure was within 12% of the measured one in two of them, but three times too small in YFe₂, and in 29 crystals whose d ln m/d ln V was 1 or more, another meta-GGA found no magnetic order in half, and typically differed by a factor of two in the rest."}, "notes": ["The values leave out spin–orbit coupling.", "The remaining notes are on the crystal's structure and ground state.", "r²SCAN puts Eu's filled 4f levels too high, which narrows the gap of a compound of divalent Eu or closes it, and its volume can be 5% too small.", "r²SCAN can choose the wrong magnetic order in a metal."], "caution": "Some of these results are doubtful; see the notes after them.", "values": {"log_moment_slope_with_log_volume": 0.02, "hydrostatic_bulk_modulus_GPa": 84.3}, "structure": {"origin_choice": 2, "cell": {"a": 4.589, "c": 10.77}, "sites": [["Eu", "2c", 0.25, 0.25, 0.2452], ["Pd", "2a", 0.75, 0.25, 0], ["Pd", "2c", 0.25, 0.25, 0.6314], ["Sn", "2b", 0.75, 0.25, 0.5], ["Sn", "2c", 0.25, 0.25, 0.8756]], "relaxed_in": "r²SCAN", "starting_structure": "a calculated one from the Materials Project"}, "ground_state": {"method": "r²SCAN", "program": "dft", "energy_above_hull_meV_per_atom": 0, "magnetic_order": "antiferromagnetic"}, "notes_on_the_results": {"notes": ["With 2% less and more volume (steps of 0.02 in ln V), and the shape and atoms relaxed, in the same magnetic order, the pressure changes by +1.78 and −1.60 GPa, which is a bulk modulus of 84.3 GPa. Each 1% of volume changes a by 0.43% and c by 0.14%.", "The integral of the spin density's size, which is 1.43 μB per atom, changes by −0.03% when squeezed and by +0.04% when stretched, so d ln m/d ln V is 0.02.", "Its elastic constants didn't settle whether the structure is mechanically stable, and these results are for it with its symmetry kept.", "The remaining notes are on the crystal's structure and ground state.", "Spin–orbit coupling takes the ground state's density of states at the Fermi level from 0.63 to 0.83 per eV per atom. So large a change may come from a sharp peak, and is then unreliable."]}, "run_times": {"this_property": ["r²SCAN relaxation in a fixed cell, 8 runs (20 atoms, 192 k-points, spin-polarised): from 81 s (2 steps) to 2.2 min (4 steps) on 16 vCPUs (AMD EPYC), summing to 14 min."]}}